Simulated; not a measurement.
{"formula": "SrYIn2", "space_group": "P4/mmm", "property": "electric field gradients and quadrupole couplings", "method": {"name": "r²SCAN", "program": "dft", "known_error": "In our tests on 74 crystals, 83 quadrupole couplings of various elements lay typically 10% from the measured ones, and within 25% four times in five, though small ones can be far off."}, "notes": ["The gradients are for atoms at rest. Vzz is the tensor's principal value of largest size. A coupling is the size of eQVzz/h, for the isotope's tabulated quadrupole moment Q (Stone, IAEA, INDC(NDS)-0833, 2021).", "Spin–orbit coupling is left out, which can move the gradients at and beside In. In our tests it moved some heavy elements' by next to nothing, and Bi's in Bi₂Se₃ by over half."], "caution": "Some of these results are doubtful; see the notes after them.", "values": {"sites": {"Sr": {"Vzz_1e21_V_per_m2": 1.93, "asymmetry": 0.0, "isotope": "87Sr", "quadrupole_coupling_size_MHz": 14.2, "highest_NQR_line_MHz": 2.37}, "Y": {"Vzz_1e21_V_per_m2": -1.01, "asymmetry": 0.0}, "In": {"Vzz_1e21_V_per_m2": -3.84, "asymmetry": 0.58, "Vzz_axis": "at right angles to c", "isotope": "115In", "quadrupole_coupling_size_MHz": 71.7, "highest_NQR_line_MHz": 11.6}}}, "structure": {"cell": {"a": 5.565, "c": 3.803}, "sites": [["Sr", "1a", 0, 0, 0], ["Y", "1c", 0.5, 0.5, 0], ["In", "2e", 0, 0.5, 0.5]], "relaxed_in": "r²SCAN", "starting_structure": "a calculated one from the Alexandria database"}, "ground_state": {"method": "r²SCAN", "program": "dft", "energy_above_hull_meV_per_atom": 73, "magnetic_order": "none"}, "notes_on_the_results": {"notes": ["By Löwdin's projections, In's p orbital along the axis of Vzz holds 0.79 electrons, and the two across it 0.73 each on average. These counts move charge from anions to cations, so they compare only between sites with like neighbours, and to about 0.03 electron. In our tests an imbalance of under 0.2 electron followed the gradient poorly.", "At Sr and Y, a coarser mesh of k-points may change the gradient by up to a quarter, or by 0.04 × 10²¹ V/m² where it is small.", "The remaining notes are on the crystal's structure and ground state.", "The crystal's relaxation began in space group Cmmm with 4 atoms in the primitive cell, and ended within 0.03 Å of the higher symmetry of space group P4/mmm.", "Another structure of this formula, one from Alexandria in space group P4/mmm too but with its atoms arranged differently, lies 55 meV per atom below the crystal."]}, "run_times": {"this_property": ["r²SCAN single point with electric field gradients, 2 runs (4 atoms): 14 s (3,328 k-points) and 34 s (8,400 k-points) on 16 vCPUs (Intel Xeon).", "r²SCAN single point (4 atoms, 1,728 k-points): 38 s on 4 vCPUs (Intel Xeon).", "Together these used 15 vCPU-minutes."]}}